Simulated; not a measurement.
{"film": "amorphous InGaZnO₄ of low density (5.53 g/cm³)", "defect": "an oxygen vacancy", "method": "Plane-wave PAW DFT in VASP 6.6.1, with the potentials In_d, Ga_d_GW, Zn, O and H, at 450 eV, in a periodic amorphous cell of about 72 metal atoms, made self-consistent at the one k-point (¼, ¼, ¼). Each run begins with a rough one in PBEsol, which in a charged cell gives a BRMIX warning, as it starts from neutral atoms. Every run is a single point at a structure that r²SCAN relaxed in our DFT code, in a cell that a learned potential had quenched. A defect's structure is a minimum from a search about one site. It needn't be the lowest there, nor its charge the stable one. The cell has one defect for about 100 O, and a uniform background cancels any charge. Its O are matched to the perfect film's by the least movement, which also names any vacant site, and a distance from the defect is from the nearest of that site and its H. r²SCAN and LAK are meta-GGAs, and HSE06 is a screened hybrid. A quadrupole coupling, as NMR sees it, is C_Q = eQV_zz/h, where V_zz is the largest principal value in size of the electric field gradient at the nucleus, with the atoms at rest and no spin. η is that tensor's asymmetry, from 0 to 1, and near 1 the sign of C_Q means little. Q is 2.85783 for ²H, −25.58 for ¹⁷O, 772 for ¹¹⁵In, 107 for ⁷¹Ga and 122 for ⁶⁷Zn, in mb (Pyykkö, Mol. Phys. 116, 1328, 2018), the last good to 8%. The cores are frozen, so their polarisation is left out. The atoms described are any H, any hydroxyl's O, the nearest metal to any H on metal and, where electrons are trapped, the nearby metal or pair of metals whose spheres gain most s electrons in r²SCAN. Beside an H, those must also match the metals that hold the electrons in our DFT code. If that leaves no O or no metal, the most changed one is added, which is that within 4 Å whose 1s level the defect moves most, up or down. In, Ga and Zn count as bonded to O within 2.65, 2.35 and 2.5 Å, and to H within 2.45, 2.2 and 2.25, and H to O within 1.3.", "film's_making": "The film is modelled by 8 cubic, periodic and stoichiometric cells of 168 atoms, with no surface and no hydrogen of their own. A learned potential cooled each from a melt, at 10 K/ps from 1,900 to 700 K, in a swollen box that it then released, which left it less dense, with wider voids. r²SCAN relaxed the cells to zero pressure, though a cube keeps a shear stress of about 1 GPa, and aged them: it put a vacancy (neutral, and +2) or a proton at each O, or a hydride beside each metal atom, relaxed, undid that and relaxed again, and kept any form that was over 0.04 eV lower with no O–O or metal–metal bond. A wider search can still find lower ones. A sputtered or ALD film isn't made so, and its structure may differ.", "known_errors": "Against PySCF's r²SCAN with all electrons in 11 small molecules, the gradients at In, Ga and Zn were on average 10 to 12% too small with the usual potentials, and 2 to 4% with semicore ones, which free the next s and p shells. With either they were about 4% too small at O, and 3% too large at H. In four cells of amorphous InGaZnO₄, semicore potentials raised In's by 10%, Ga's by 9% and Zn's by 4%. No value here is corrected for that. In five defects' cells with the usual potentials, a cutoff of 600 eV or four k-points moved an element's in r²SCAN by under 1% on average. No larger cell was tried, and no second code has repeated a film.", "lab_check": "Against seven measured couplings of Zn, Ga and O in crystalline oxides and hydroxides, r²SCAN's median miss was 20%, which misses our bar of 15%, LAK's 20% and HSE06's 18%. r²SCAN's were 20 to 26% too small at three Ga, 43% at the one Zn, and up to 17% too large at three O. With semicore potentials, which we tried afterwards, its median miss was 18%. We found none at In or H, or in a film.", "series": "Quadrupole couplings: oxygen vacancies in amorphous InGaZnO₄ of low density (5.53 g/cm³)", "cell": {"name": "cell 8, site 85", "atoms_with_no_defect": "In24 Ga24 Zn24 O96", "side_Å": 13.19, "film's_density_g/cm³": 5.53}, "charge": "+2", "metals_about_the_vacant_site_in_the_perfect_film": "In2Zn", "atoms_within_4_Å_of_the_defect_or_described_below,_by_their_numbers_in_this_cell,_xyz_in_Å": "the vacant site: 0.00 0.00 0.00; In 15: -0.75 -2.09 -0.15; In 21: -0.97 1.94 -0.98; O 135: -2.19 -0.91 0.71; O 130: 1.18 2.15 -0.32; Zn 57: 2.46 0.81 0.12; O 72: 1.12 -2.39 0.78; O 152: -0.21 1.06 -2.67; O 149: -2.10 -1.49 -1.96; O 124: -2.01 2.48 0.91; O 116: 2.76 0.19 1.88; O 127: -3.14 1.39 -1.26; Zn 69: 2.43 -1.76 2.10; Zn 61: -1.48 -0.18 -3.36; O 136: -1.80 0.52 3.17; O 81: -0.03 -3.26 -1.77; O 153: 3.53 0.01 -1.22; Ga 41: -3.13 -0.41 2.27; In 12: -3.74 -0.72 -0.80; O 118: 0.99 -1.01 3.68; Zn 56: 1.21 3.61 1.22", "nuclei": [{"nucleus": "¹⁷O of atom 130", "is": "the most changed O within 4 Å", "neighbours_(and_how_many_O_each_metal_has)": "Zn at 1.91 Å (3 O), Ga at 1.93 Å (4 O), Zn at 2.12 Å (4 O), In at 2.26 Å (5 O)", "from_the_defect_Å": 2.48, "in_the_perfect_film": "Ga at 1.84 Å (4 O), Zn at 1.98 Å (4 O), Zn at 1.99 Å (4 O), In at 2.28 Å (6 O)", "moved_from_there_Å": 0.22, "in_the_perfect_film_in_r²SCAN": {"C_Q_MHz": -2.73, "η": 0.67}, "C_Q_MHz": {"r²SCAN": 2.69, "LAK": 2.6, "HSE06": 2.79}, "η": {"r²SCAN": 0.75, "LAK": 0.8, "HSE06": 0.74}}, {"nucleus": "⁶⁷Zn of atom 57", "is": "the most changed metal within 4 Å", "neighbours": "O at 1.89, 1.89 and 1.91 Å; nearest metal Ga at 2.99 Å", "from_the_defect_Å": 2.59, "in_the_perfect_film": "O at 1.95, 1.96, 1.98 and 1.99 Å; nearest metal Zn at 3.07 Å", "moved_from_there_Å": 0.68, "in_the_perfect_film_in_r²SCAN": {"C_Q_MHz": -14.0, "η": 0.78}, "C_Q_MHz": {"r²SCAN": 53.8, "LAK": 54.9, "HSE06": 54.3}, "η": {"r²SCAN": 0.03, "LAK": 0.03, "HSE06": 0.03}}], "other_atoms_within_4_Å": {"columns": "the atom (and its neighbours), its distance from the defect in Å, C_Q in MHz in the perfect film in r²SCAN, the same here in r²SCAN, LAK and HSE06, and η here in r²SCAN", "rows": ["In 15 (5 O, was 6 O) 2.22 -204 -269 -266 -286 0.59", "In 21 (5 O, was 6 O) 2.38 -311 -241 -236 -259 0.50", "O 135 (In2Ga, was In2Ga2) 2.48 2.56 -4.89 -4.64 -5.06 0.62", "O 72 (InGaZn) 2.75 4.43 5.51 5.11 5.76 0.57", "O 152 (In2Zn) 2.88 4.11 4.53 4.17 4.75 0.81", "O 149 (In3Zn) 3.23 -2.03 -1.16 -0.94 -1.39 0.50", "O 124 (In3Ga) 3.32 -2.58 -2.88 -2.90 -2.88 0.54", "O 116 (InZn3) 3.34 3.05 -2.79 -2.59 -2.91 0.90", "O 127 (In2Ga2) 3.66 1.69 1.66 1.60 1.66 0.20", "Zn 69 (5 O) 3.66 -15.2 11.2 11.6 11.7 0.96", "Zn 61 (4 O) 3.67 -20.8 -21.1 -21.3 -22.0 0.64", "O 136 (InGa2) 3.69 5.82 5.90 5.43 6.16 0.25", "O 81 (In4) 3.71 2.14 2.65 2.58 2.72 0.53", "O 153 (GaZn2) 3.73 5.61 5.20 4.76 5.40 0.29", "Ga 41 (4 O) 3.89 19.0 26.4 26.5 27.2 0.41", "In 12 (6 O) 3.89 -155 -101 -98 -105 0.28", "O 118 (InGa2Zn) 3.94 4.03 4.02 3.79 4.18 0.10", "Zn 56 (4 O) 4.00 22.9 27.8 28.2 28.3 0.81"]}, "run_times": ["r²SCAN ground state, with core levels and field gradients, in VASP, 2 runs (167 to 168 atoms): 681 to 925 s each on 16 vCPUs (AMD EPYC).", "LAK ground state, with core levels and field gradients, in VASP (167 atoms): 1,030 s on 16 vCPUs (Intel Xeon).", "HSE06 ground state, with core levels and field gradients, in VASP (167 atoms): 4,367 s on 16 vCPUs (Intel Xeon)."]}